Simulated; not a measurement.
{"material": "amorphous Si₆₂H₂₄N₇O₇ at 2.322 g/cm³", "nominal_atomic_percent": {"H": 24.0, "N": 7.0, "O": 7.0, "Si": 62.0}, "how_its_cells_were_made": "Learned potentials (NEPs) cooled 6 melts of about 118 atoms (starting temperature 2200 to 2500 K) at 4.8 to 21 K/ps, at the stated density. Of several coolings of each, the amorphous one of lowest energy was annealed by the learned potential PET-MAD. The amorphous ones were 4 from NEP89 and 2 from the NEP fitted to PBEsol. VASP, in r²SCAN+rVV10 without spin, then relaxed each glass's atoms at 0 K. Springs hindered gas molecules from forming while it was hot, and O from bonding to C or H. The density is an input. So fast a quench leaves far more dangling bonds than a real film has, and the composition may really crystallise or unmix.", "cell": "Number 2 of 6. One cell's values scatter about the glass's.", "atoms_in_the_cell": {"H": 28, "N": 8, "O": 9, "Si": 73}, "structure": {"method": "A learned potential's quench, last relaxed in r²SCAN+rVV10 by our DFT code.", "cubic_cell_side_angstrom": 11.863, "positions_angstrom": {"H": [[5.18, 10.22, 4.95], [5.98, 6.07, 8.3], [6.25, 7.31, 1.89], [7.99, 5.6, 7.75], [7.72, 11.03, 5.23], [4.51, 6.05, 6.58], [8.69, 0.84, 6.53], [8.66, 8.32, 2.04], [7.9, 7.39, 3.63], [3.5, 8.61, 4.91], [5.13, 2.2, 3.71], [8.53, 6.17, 5.42], [8.44, 6.37, 1.13], [6.76, 7.1, 6.7], [10.0, 10.76, 11.22], [5.53, 8.04, 11.83], [8.12, 0.05, 11.54], [7.07, 6.93, 11.3], [6.83, 10.26, 0.67], [4.49, 0.65, 5.13], [10.69, 4.06, 8.77], [9.92, 10.07, 1.15], [3.58, 5.28, 2.37], [3.84, 7.9, 2.66], [6.31, 9.43, 2.9], [6.99, 3.41, 8.03], [5.3, 10.93, 10.66], [5.95, 11.73, 2.41]], "N": [[5.5, 6.94, 4.4], [6.66, 4.74, 5.74], [10.8, 2.95, 4.52], [6.87, 5.01, 2.9], [5.1, 3.15, 4.06], [9.21, 3.63, 6.63], [7.9, 2.73, 4.26], [9.47, 0.94, 5.84]], "O": [[8.59, 9.98, 9.24], [6.64, 1.09, 9.79], [5.66, 10.75, 8.48], [8.4, 8.69, 11.4], [7.87, 0.01, 7.69], [6.6, 8.38, 9.36], [5.56, 1.3, 7.45], [7.3, 9.37, 7.04], [4.73, 8.51, 7.43]], "Si": [[1.1, 2.02, 9.39], [10.76, 4.5, 3.67], [3.9, 3.83, 9.12], [4.01, 11.47, 11.14], [0.96, 3.17, 7.37], [3.18, 8.24, 8.03], [11.16, 2.67, 0.3], [9.5, 2.63, 10.45], [11.11, 6.48, 6.96], [2.68, 2.26, 6.21], [2.09, 10.27, 8.07], [0.97, 5.18, 2.92], [4.06, 1.79, 7.98], [6.44, 2.28, 1.06], [9.43, 8.73, 0.82], [8.91, 11.77, 2.36], [2.07, 4.95, 8.17], [0.75, 10.21, 3.54], [4.13, 5.43, 0.98], [6.92, 5.47, 11.09], [6.63, 3.91, 4.24], [10.93, 0.49, 6.94], [9.31, 2.61, 5.25], [8.19, 8.5, 9.81], [1.39, 5.85, 10.15], [4.09, 7.72, 0.23], [9.01, 4.94, 10.22], [9.73, 3.71, 1.78], [5.25, 5.6, 9.49], [10.72, 10.02, 7.16], [11.21, 11.3, 10.58], [1.47, 6.68, 1.21], [6.43, 0.32, 8.39], [3.45, 3.56, 4.49], [1.06, 0.72, 5.73], [9.73, 6.82, 8.96], [11.21, 0.13, 2.52], [10.25, 8.02, 3.64], [6.68, 6.71, 3.17], [10.65, 9.84, 4.89], [8.5, 10.32, 7.65], [3.71, 9.92, 1.04], [1.71, 6.72, 6.74], [7.68, 4.32, 7.08], [5.91, 10.36, 1.82], [11.64, 7.51, 10.05], [0.14, 1.82, 3.92], [2.43, 1.2, 1.62], [10.77, 4.18, 7.29], [2.43, 5.74, 4.67], [0.35, 8.17, 2.56], [4.02, 11.14, 4.82], [9.0, 11.45, 4.59], [9.94, 6.23, 4.97], [8.21, 2.09, 2.61], [1.08, 3.7, 11.08], [11.17, 7.28, 0.43], [0.41, 0.59, 0.51], [10.8, 1.22, 9.15], [9.56, 5.6, 0.51], [6.03, 9.21, 8.07], [5.83, 6.26, 5.94], [3.42, 7.02, 10.02], [1.97, 10.48, 5.73], [1.84, 3.0, 2.91], [3.36, 3.65, 11.43], [3.88, 7.44, 4.07], [6.26, 4.57, 1.28], [2.79, 0.31, 9.26], [0.12, 9.63, 9.12], [2.8, 11.11, 2.83], [4.3, 1.64, 0.39], [7.63, 1.38, 11.09]]}}, "density": {"method": "It's an input.", "g_per_cm3": 2.32}, "pressure": {"method": "The static pressure at that density, in r²SCAN+rVV10 by our DFT code.", "known_error": "It was within 1.5 GPa of VASP's in 19 films. It depends on the quench, and isn't a prediction of a deposited film's stress.", "gpa": 4.3}, "thermal_conductivity": {"method": "Calculated by the harmonic theory of Allen and Feldman, in r²SCAN+rVV10 without spin, by our plane-wave PAW DFT code. That relaxed the cell's atoms again at its volume, to 0.003 eV/Å, and found its force constants by perturbation theory, at 500 eV and the k-point (¼, ¼, ¼). They were interpolated to 4×4×4 wavevectors. The long-ranged forces of the Born charges are left out in this cell, and the levels there are smeared by 0.05 eV. A mode's diffusivity sums its couplings to the others by the heat flux, and we gave that sum's delta function a Gaussian's standard deviation of 1.2 meV, which is four spacings of the lower half of the modes. The modes have Bose–Einstein statistics, and the structure is frozen at every temperature. Anharmonicity, the long free paths of sound waves, any electrons' heat and a film's interfaces are left out.", "known_error": "It failed its check, and can read far too low. For 17 films of silicon nitride, silicon and carbon at room temperature, it gave a median 0.7 of the measured value, and 0.4 to 1.0 for eight in ten. It told them apart no better than one constant does. Hydrogenated silicon came out at a third of the measured value, and a bulk diamond-like carbon at under a tenth. Three carbon films read 0.8 to 1.5 at room temperature, and 0.4 to 0.9 at 100 K.", "at_300_k_w_per_m_k": 0.592, "along_x_y_and_z_at_300_k_w_per_m_k": [0.615, 0.594, 0.566], "by_temperature_w_per_m_k": {"100 K": 0.349, "150 K": 0.457, "200 K": 0.523, "250 K": 0.565, "300 K": 0.592, "400 K": 0.623, "500 K": 0.64, "600 K": 0.65}, "notes_on_the_results": {"cautions": ["Its response to a field was very uneven, or off by over 10% by the program's estimate, so it was run again without the field."]}}, "run_times": ["r²SCAN+rVV10 relaxation, perturbation theory with a field and Allen–Feldman sums in our DFT code (118 atoms): 1,114 s on 16 vCPUs (AMD EPYC).", "r²SCAN+rVV10 relaxation, perturbation theory and Allen–Feldman sums in our DFT code (118 atoms): 764 s on 16 vCPUs (AMD EPYC)."]}